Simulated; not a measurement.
{"formula": "Sr2BiSbO6", "space_group": "C2/m", "property": "Seebeck coefficient against doping and temperature", "of": {"carriers": "electrons"}, "method": {"name": "Boltzmann equation at a constant relaxation time, on HSE06's bands with spin–orbit coupling, as our own script fitted them to its levels and r²SCAN's", "program": "The DFT code and BoltzTraP2 26.3.1", "known_error": "In our only tests with gaps over 1 eV in r²SCAN, on three oxides and TiCoSb, whose gaps reach 2.2 eV, it fell short of all 14 measured coefficients, typically by a third."}, "notes": ["BoltzTraP2 interpolated the bands from 505 k-points that symmetry leaves distinct, and misses further points near the edges by about 1 meV.", "Each mass is that of one parabolic band with as many electrons and the same conductivity or Seebeck coefficient.", "The values without an axis are for grains of all orientations side by side. In so low a symmetry the axes are the conductivity's principal ones, which are found anew at each doping and temperature.", "While one sign of carrier conducts, the coefficient depends on how the relaxation time changes with energy, and not on its length. The second set of values has scattering in proportion to the density of states, which in doped crystals missed measurements by more, nearly always falling short, and sometimes had the wrong sign.", "Doping only moves the Fermi level in the static crystal's bands, which is crude at 10²¹ per cm³. Phonon drag and polarons are left out, and whether the crystal can be so doped or so heated isn't calculated.", "The remaining notes are on the crystal's structure and ground state.", "With spin–orbit coupling a gap in r²SCAN is usually too narrow, so it needn't be nearer the real one than the gap without."], "caution": "Some of these results are doubtful; see the notes after them.", "values": {"net_doping_per_cm3": [1e+18, 1e+19, 1e+20, 1e+21], "seebeck_coefficient_microvolt_per_K": {"300 K": [-424, -237, -101, -48], "600 K": [-553, -359, -189, -87], "900 K": [-638, -442, -257, -118]}, "seebeck_coefficient_with_scattering_by_density_of_states_microvolt_per_K": {"300 K": [-345, -160, -49, 7], "600 K": [-452, -259, -95, 0], "900 K": [-524, -327, -146, -20]}, "seebeck_coefficient_by_axis_microvolt_per_K": {"best conducting": {"300 K": [-428, -242, -104, -46], "600 K": [-557, -362, -190, -85], "900 K": [-639, -442, -257, -116]}, "second": {"300 K": [-419, -232, -100, -51], "600 K": [-552, -358, -192, -92], "900 K": [-642, -446, -262, -122]}, "third": {"300 K": [-423, -236, -98, -46], "600 K": [-550, -355, -184, -85], "900 K": [-633, -436, -253, -116]}}, "conductivity_over_relaxation_time_1e18_per_ohm_m_s": {"300 K": [0.057, 0.56, 5.3, 39], "600 K": [0.052, 0.52, 4.9, 36], "900 K": [0.045, 0.44, 4.2, 32]}, "conductivity_over_relaxation_time_by_axis_1e18_per_ohm_m_s": {"best conducting": {"300 K": [0.061, 0.61, 6.0, 44], "600 K": [0.058, 0.58, 5.6, 40], "900 K": [0.05, 0.5, 4.8, 36]}, "second": {"300 K": [0.056, 0.55, 5.0, 39], "600 K": [0.05, 0.49, 4.7, 36], "900 K": [0.043, 0.43, 4.1, 32]}, "third": {"300 K": [0.053, 0.53, 4.9, 34], "600 K": [0.048, 0.48, 4.4, 31], "900 K": [0.04, 0.4, 3.8, 28]}}, "fermi_level_above_the_conduction_band_bottom_eV": {"300 K": [-0.06, 0.01, 0.12, 0.34], "600 K": [-0.18, -0.06, 0.09, 0.31], "900 K": [-0.35, -0.17, 0.03, 0.28]}, "conductivity_mass_in_electron_masses": {"300 K": [0.5, 0.5, 0.53, 0.72], "600 K": [0.54, 0.55, 0.58, 0.79], "900 K": [0.63, 0.63, 0.66, 0.88]}, "seebeck_mass_in_electron_masses": {"300 K": [0.58, 0.61, 0.79, 1.6], "600 K": [0.8, 0.81, 0.94, 1.5], "900 K": [1.0, 1.0, 1.1, 1.5]}, "highest_power_factor_over_relaxation_time_1e10_W_per_m_K2_s": {"300 K": 8.9, "600 K": 28, "900 K": 45}, "doping_at_that_power_factor_per_cm3": {"300 K": 1e+21, "600 K": 9e+20, "900 K": 8e+20}, "seebeck_coefficient_at_that_power_factor_microvolt_per_K": {"300 K": -48, "600 K": -93, "900 K": -132}, "with_a_coefficient_of_at_least_100_microvolt_per_K": {"highest_power_factor_over_relaxation_time_1e10_W_per_m_K2_s": {"300 K": 5.4, "600 K": 28}, "doping_at_that_power_factor_per_cm3": {"300 K": 1e+20, "600 K": 7e+20}, "seebeck_coefficient_at_that_power_factor_microvolt_per_K": {"300 K": -101, "600 K": -100}}, "gap_of_these_bands_eV": 2.86}, "structure": {"cell": {"a": 10.149, "b": 5.91, "c": 5.977, "beta": 124.51}, "sites": [["Sr", "4i", 0.246, 0, 0.7297], ["Bi", "2a", 0, 0, 0], ["Sb", "2d", 0, 0.5, 0.5], ["O", "4i", 0.2732, 0, 0.173], ["O", "8j", 0.0576, 0.2641, 0.3309]], "relaxed_in": "r²SCAN", "starting_structure": "a calculated one from the Alexandria database"}, "ground_state": {"method": "r²SCAN", "program": "dft", "energy_above_hull_meV_per_atom": 18, "magnetic_order": "none"}, "notes_on_the_results": {"notes": ["The bands are r²SCAN's, corrected by a fit to HSE06's own levels at 56 k-points. Near the edges the fit misses a point that is left out of it by about 2 meV, on average.", "The bands have a gap of 2.86 eV, against a gap of 2.31 eV in r²SCAN with spin–orbit coupling.", "Within 0.3 eV of their bottom, the conduction bands have minima at the zone-boundary point k = (0, 0, 0.5) (one valley), at the zone-boundary point k = (1, 0, −0.5) (one valley, 0.07 eV higher) and at the zone-boundary point k = (0.5, 0.5, 0) (2 valleys, 0.22 eV higher). Here k is in the reciprocal axes of the conventional cell. Valleys with a barrier of under 15 meV between them count as one.", "The highest power factor is sought among the dopings of 10¹⁷ to 10²¹ per cm³ that give the coefficient the carriers' own sign, and leave the Fermi level within 0.5 eV of the gap. At 300 K it is still rising at one of those limits. At 300 and 600 K its coefficient is under 100 μV/K in size, so the carriers' own conduction of heat would leave a poor thermoelectric.", "The remaining notes are on the crystal's structure and ground state.", "Another structure of this formula, one from Alexandria in space group P2_1/c, lies 13 meV per atom below the crystal.", "Without spin–orbit coupling, a wide gap in r²SCAN of an oxide of Bi is typically within about 10% of the measured edge of absorption."]}, "run_times": {"this_property": ["r²SCAN+SOC single point with band energies, 7 runs (10 atoms, 4×4×4 k-mesh): from 8 s (bands at 2 k-points) to 28 s (bands at 133 k-points) on 16 vCPUs (AMD EPYC), summing to 2.1 min.", "Gaussian-process model of a hybrid's correction to the bands, 3 runs: 1 s each on 4 vCPUs (Intel Xeon), summing to 3 s.", "HSE06+SOC single point with band energies, 2 runs (10 atoms, 3×3×3 k-mesh, light settings): 54 s (bands at 20 k-points) and 68 s (bands at 26 k-points) on 16 vCPUs (AMD EPYC).", "BoltzTraP2, band interpolation and Boltzmann transport (10 atoms, 2 bands, 505 irreducible k-points): 6 s on 4 vCPUs (Intel Xeon).", "BoltzTraP2, band interpolation and search for valleys (10 atoms, 2 bands, 505 irreducible k-points): 5 s on 4 vCPUs (Intel Xeon).", "Together these used 67 vCPU-minutes."]}}